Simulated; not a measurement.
{"formula": "Na2AlVF7", "space_group": "Imma", "property": "refractive index and optical absorption", "method": {"name": "r²SCAN+U by independent particles, moved to HSE06's gap, without excitons, local fields, phonons or spin–orbit coupling", "program": "dft", "known_error": "We have no test on magnets, and in our tests on 54 other crystals with direct gaps over 1.2 eV, it missed the refractive index measured below the gap by 3% on average."}, "notes": ["In a magnet one shift for all transitions is crude, and those within an ion's own shell, which colour many such crystals, are missing.", "The onsets share the error of HSE06's gap. In our tests on 44 magnetic insulators of 3d metals, HSE06 missed the measured gap, mostly an edge of absorption, by 0.7 eV on average, and was usually too wide.", "The remaining notes are on the crystal's structure and ground state.", "In our tests on five chlorides and bromides, the gap in r²SCAN with a U was up to 1.5 eV too narrow. We have tested no fluoride, whose gap may be several eV too narrow.", "r²SCAN+U can choose the wrong magnetic order, or give one to a crystal that really has none."], "values": {"refractive_index_at_long_wavelengths": 1.41, "electronic_permittivity": 1.98, "refractive_index_at_589_nm": 1.41, "refractive_index_at_589_nm_by_polarisation": {"along a": 1.43, "along b": 1.41, "along c": 1.41}, "birefringence_at_long_wavelengths": 0.017, "birefringence_at_589_nm": 0.019, "abbe_number": 78, "onset_of_direct_absorption_at_1_per_μm_eV": 5.16, "onset_above_band_gap_eV": 1.7, "onset_of_direct_absorption_at_10_per_μm_eV": 9.3, "direct_absorption_at_589_nm_per_μm": 0, "efficiency_of_an_ideal_solar_cell_0.5_μm_thick_by_direct_absorption_percent": 0.1}, "structure": {"cell": {"a": 7.052, "b": 10.24, "c": 7.418}, "sites": [["Na", "4a", 0, 0, 0], ["Na", "4c", 0.25, 0.25, 0.25], ["Al", "4b", 0, 0, 0.5], ["V", "4d", 0.25, 0.25, 0.75], ["F", "4e", 0, 0.25, 0.8943], ["F", "8h", 0, 0.0796, 0.2784], ["F", "16j", 0.1857, 0.111, 0.5611]], "relaxed_in": "r²SCAN+U (U = 1 eV on V)", "starting_structure": "a calculated one from the Open Quantum Materials Database"}, "ground_state": {"method": "r²SCAN+U", "program": "dft", "energy_above_hull_meV_per_atom": 14, "magnetic_order": "antiferromagnetic"}, "notes_on_the_results": {"notes": ["Every transition is moved up by 0.92 eV, which makes the least direct gap 3.48 eV, as in HSE06. That is also its band gap, to within 0.02 eV.", "The transition across r²SCAN+U's least direct gap, at Γ, is forbidden or nearly so: its Kane energy 2|p|²/m is under 0.01 eV. No transition at that point up to 3.0 eV higher has a mean Kane energy of 1 eV.", "Direct absorption that is under 1 per μm, but can still matter in a thick piece, begins at the least direct gap of 3.48 eV.", "Some polarisation reaches 1 per μm at 4.76 eV, and at 7.60 eV all of them do, a spread of 2.84 eV. By axis, it is first reached at 4.76 eV along a, 5.91 eV along b and 7.60 eV along c. In between, the strongest absorption falls back to 1.4 per μm, at 6.86 eV.", "Up to 10 eV, the mean ε₂, smoothed by 0.1 eV, has a peak of 0.17 at 5.9 eV."]}, "run_times": {"this_property": ["HSE06 single point with band energies (22 atoms, 3×3×3 k-mesh, bands at 4 k-points, spin-polarised): 42 s on 16 vCPUs (Intel Xeon).", "r²SCAN+U single point with independent-particle optics (22 atoms, 144 k-points, 72-point k-mesh for the optics, 154 bands, k·p interpolation between the k-points, spin-polarised): 70 s on 16 vCPUs (Intel Xeon).", "r²SCAN+U single point with independent-particle optics (22 atoms, 144 k-points, 1 k-point for the optics, 44 empty bands, spin-polarised): 52 s on 16 vCPUs (Intel Xeon).", "Together these used 44 vCPU-minutes."]}}